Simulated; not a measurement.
{"step": "AlH3* + NiCl2* → AlH3Cl* + NiCl*", "face": "NiAl(110)", "about": "Part of a network of reactions for the thermal atomic layer deposition of NiAl on itself. The slab was cut from the crystal at rev-vdW-DF2's lattice (a = 2.881 Å), and is 6.2 Å thick, with its lowest 50% of atoms held and Al and Ni outermost. In rev-vdW-DF2 it had the lowest surface energy of 8 endings of 5 low-index faces that aren't polar, each in its smallest cell, at chemical potentials midway between those of the film's equilibria with its two neighbouring solids. In rev-vdW-DF2's tests of this slab with Cl, CO and an adatom, a finer k-mesh than the energies' moved an energy of adsorption by up to 0.02 eV (1.2%), a wider cell (where the site was the same) by 0.01 eV (1.1%), and more held layers by 0.04 eV (2.9%), where the percentages are of those energies' mean size.", "method": "Plane-wave PAW DFT in our DFT code. rev-vdW-DF2 made the structures and vibrations, from starts that learned potentials proposed, and r²SCAN+rVV10, optB88-vdW and RPBE are single points on those structures. optB88-vdW is close kin to rev-vdW-DF2, so their agreement shows little, and RPBE has no dispersion, so it binds large fragments too weakly. A star marks what is adsorbed. Each fragment is alone in its cell on a clean face, where a film that grows is crowded and rough. Energies are electronic, with no zero-point energy unless they say so. The slab is Al32Ni32, with its lowest 32 atoms held, in a cell of 0.94 nm² by 22.5 Å, with a dipole correction. Its k-mesh is 2×2 shifted for structures and 3×3 for energies, which are extrapolated from a Gaussian smearing of 0.2 eV. Each energy had a search for lower electronic states. rev-vdW-DF2's also tested for a magnet, and the other methods have spin only where it found one. Wavenumbers are with the slab held still, so by the reduced mass the stretch of a bond to one of its atoms is too low, by up to about half where that atom is much the lighter. Reactants and products are each at their lowest found, and apart, from runs that aren't among those timed here. For a metal complex that any cycle doses, a whole silane, H2, O2, O3 and N2O, that is only among the forms in which it lands from the gas. Atoms count as bonded within 1.22 times the sum of their covalent radii plus 0.1 Å, and hollows of different stacking aren't told apart.", "search": "The learned potential PET-MAD began 18 scans and 40 guesses with the bonds half made, and refined the lowest, which it also tried at 24 other places. Another learned potential climbed from 32 copies of the lowest tops. DFT tried 3 of the lowest paths, and a lower one may exist. Moves between sites and conformers are taken to be faster than the step. One calculator jumped between all these structures, which is the likely cause of any warning on its trajectory's energy.", "known_errors": ["Against 15 barriers of small molecules on Ru, Rh, Ir and NiAl, derived from measurements (three are those of functionals that match molecular beams, one of them RPBE), the mean absolute error was 0.41 eV (46% of the mean size) in rev-vdW-DF2, 0.50 (55%) in r²SCAN+rVV10, 0.35 (39%) in optB88-vdW and 0.16 (18%) in RPBE. On average rev-vdW-DF2 put the 7 from the gas 0.56 eV (77%) too low, the 5 splittings on the surface 0.29 eV (31%) too low and the 3 recombinations 0.28 eV (22%) too high. In rev-vdW-DF2, 29 differences between them of over 0.2 eV (0.87 on average) were 58% off, and 86% had the right sign. So rev-vdW-DF2 missed our pass mark (0.2 eV and 25%, with differences under 50% off and 85% right in sign). RPBE met it. Trends between faces are barely tested. No measured case had a halogen, a precursor or a large ligand, or was on Mo or a silicide.", "In all 26 whole reactions that were checked against tabulated enthalpies (of metal halides, carbonyls and RuO₄), all four methods put the way from the gaseous precursor to the film too far uphill, by a mean 1.6 to 1.9 eV a molecule (47% to 57% of the mean size). Their spread doesn't show this error, and how it's shared among the steps is unknown.", "A random 162 steps were searched again on PET-MAD alone, about three times as hard and from another seed. In rev-vdW-DF2 its top was over 0.1 eV lower (about 14% of a typical barrier) in 24, and that much higher in 11. Only 10 of the lower ones were converged saddles that lead to the products, and those were at most 0.5 eV lower.", "As a test of the program alone, VASP made r²SCAN+rVV10 single points on the same structures for 1099 steps of smaller fragments without spin. Its barriers differed from our DFT code's by a mean 0.004 eV (0.6% of their mean size), and by at most 0.03."], "outcome": "The top is a saddle that was converged on DFT's forces, with a negative curvature along its mode. DFT relaxations from its two sides gave the structures before and after it. Those could stop at 0.05 eV/Å, so either may be a shelf and no true minimum. It's the highest point of a path of several stages, not all of which DFT followed.", "top_above_the_reactants_eV": {"rev-vdW-DF2": 0.14, "r²SCAN+rVV10": 0.11, "optB88-vdW": 0.24, "RPBE": 0.3, "range": "0.19 eV, 96% of their mean size (0.13 eV without RPBE)"}, "reaction_energy_eV": {"rev-vdW-DF2": -0.43, "r²SCAN+rVV10": -0.52, "optB88-vdW": -0.4, "RPBE": -0.54, "range": "0.14 eV, 30% of their mean size (0.12 eV without RPBE)", "signs": "agree"}, "rates": {"about": "By transition-state theory, at kT/h over the highest in free energy of the top and the two sides, with no tunnelling, diffusion or count of equivalent paths. Where two fragments meet, a constant is per site, and is to be multiplied by both coverages. The adsorbate's atoms vibrate harmonically on a rigid slab, with imaginary modes and those under 50 cm⁻¹ raised to that, which understates the entropy of what is loosely bound.", "°C": [200, 300, 400], "forward": {"rev-vdW-DF2_zero_point_change_to_the_top_eV": -0.05, "rev-vdW-DF2_prefactor_over_the_top_at_300_°C_per_s": "9.7e+12", "log10_rate_constant_per_s": {"rev-vdW-DF2": [12.0, 12.2, 12.4], "r²SCAN+rVV10": [12.2, 12.4, 12.6], "optB88-vdW": [10.9, 11.3, 11.6], "RPBE": [10.2, 10.8, 11.1], "range": [2.0, 1.6, 1.5], "range_without_RPBE": [1.3, 1.1, 1.0]}}, "backward": {"rev-vdW-DF2_zero_point_change_to_the_top_eV": -0.06, "rev-vdW-DF2_prefactor_over_the_top_at_300_°C_per_s": "8.1e+12", "log10_rate_constant_per_s": {"rev-vdW-DF2": [7.5, 8.5, 9.2], "r²SCAN+rVV10": [6.7, 7.9, 8.7], "optB88-vdW": [6.6, 7.8, 8.6], "RPBE": [4.5, 6.1, 7.2], "range": [3.0, 2.4, 2.0], "range_without_RPBE": [0.9, 0.7, 0.6]}}}, "in_rev-vdW-DF2": {"apart": {"AlH3*": "Al to 2 Al and 2 Ni; H to 1 Ni; H to 1 Al", "NiCl2*": "Ni to 2 Al and 2 Ni; Cl to 1 Al (×2)", "AlH3Cl*": "Al to 2 Al and 2 Ni; H to 1 Ni (×2); H to 1 Al", "NiCl*": "Ni to 2 Al and 2 Ni; Cl to 1 Al"}, "along_the_path": {"before": {"eV_against_the_top_on_the_structures_mesh": -0.01, "parting_Ni5–Cl7_Å": 2.15, "forming_Al1–Cl7_Å": 3.66, "bonded": "Al to 2 Al and 2 Ni; H to 1 Ni (×2); Ni to 2 Al and 2 Ni; Cl to 1 Ni (×2)"}, "top": {"eV_against_the_top_on_the_structures_mesh": 0.0, "parting_Ni5–Cl7_Å": 2.16, "forming_Al1–Cl7_Å": 3.28, "bonded": "Al to 2 Al and 2 Ni; H to 1 Ni (×2); Ni to 2 Al and 2 Ni; Cl to 1 Ni; Cl to 1 Al"}, "after": {"eV_against_the_top_on_the_structures_mesh": -0.51, "parting_Ni5–Cl7_Å": 2.24, "forming_Al1–Cl7_Å": 2.26, "bonded": "Al to 2 Al and 2 Ni; H to 1 Ni (×2); Ni to 2 Al and 1 Ni; Cl to 1 Al"}}, "at_the_top": {"bonds_to_the_slab_Å": {"Al1–Ni(s)": [2.37, 2.39], "Al1–Al(s)": [2.84, 2.85], "H3–Ni(s)": [1.53], "H4–Ni(s)": [1.54], "Ni5–Ni(s)": [2.43, 2.49], "Ni5–Al(s)": [2.47, 2.67], "Cl6–Ni(s)": [2.43], "Cl7–Al(s)": [2.76]}, "own_bonds_Å": {"Al1–H2": 1.58, "Al1–H3": 1.95, "Al1–H4": 1.92, "Ni5–Cl6": 2.16, "Ni5–Cl7": 2.16}, "bader_charge_e": -0.75, "bader_charges_e": {"Al1": 1.88, "H2": -0.67, "H3": -0.38, "H4": -0.4, "Ni5": -0.05, "Cl6": -0.54, "Cl7": -0.59}, "work_function_eV": {"clean": 4.89, "with_it": 5.11}, "d_band_centre_of_the_bonded_atoms_when_clean_eV": -1.53, "largest_move_of_a_slab_atom_Å": 0.24, "wavenumbers_cm-1": "40 54 70 94 111 118 137 155 170 224 250 269 297 338 415 473 634 736 1693 1722 1924", "structure_Å": "Al1 0.00 0.00 1.89; H2 0.11 -0.01 3.46; H3 0.79 1.72 1.43; H4 -0.87 -1.67 1.54; Ni5 -1.65 4.48 1.66; Cl6 -1.07 6.46 2.27; Cl7 -2.09 2.48 2.34; Al(s) -1.79 1.10 -0.03; Al(s) 1.69 -1.16 -0.08; Ni(s) 0.79 1.19 -0.01; Ni(s) -0.85 -1.27 0.05; Al(s) -3.33 5.74 0.01; Al(s) -0.07 3.55 -0.01; Ni(s) -0.74 6.00 -0.09; Ni(s) -2.68 3.35 -0.23"}}, "doubts": ["Some of these results are doubtful; see the notes after them."], "notes_on_the_results": {"doubts": ["On a rigid slab the saddle has no imaginary mode, so its lowest one is left out of the rates."]}, "run_times": ["a search for a fragment's poses with the learned potential PET-MAD (68 atoms): 139 s on 16 vCPUs (AMD EPYC).", "a search for a step's saddles with the learned potential PET-MAD (71 atoms): 1,020 s on 16 vCPUs (AMD EPYC).", "rev-vdW-DF2 search for a saddle and its ends in our DFT code, with the learned potential PET-MAD choosing the steps, 2 runs (71 atoms): 382 to 662 s each on 16 vCPUs (AMD EPYC).", "rev-vdW-DF2 relaxation of a slab in our DFT code (64 atoms): 23 s on 16 vCPUs (AMD EPYC).", "rev-vdW-DF2 single point on a slab in our DFT code, with a search for lower electronic states, 3 runs (64 to 71 atoms): 11 to 234 s each on 16 vCPUs (AMD EPYC).", "r²SCAN+rVV10 single point on a slab in our DFT code, with a search for lower electronic states, 2 runs (64 to 71 atoms): 71 to 134 s each on 16 vCPUs (AMD EPYC).", "optB88-vdW single point on a slab in our DFT code, with a search for lower electronic states, 2 runs (64 to 71 atoms): 18 to 48 s each on 16 vCPUs (AMD EPYC).", "RPBE single point on a slab in our DFT code, with a search for lower electronic states, 2 runs (64 to 71 atoms): 17 to 30 s each on 16 vCPUs (AMD EPYC).", "searches for saddles and their ends with a learned potential, and not DFT (71 atoms): 19 s on one shared H100.", "rev-vdW-DF2 force constants of an adsorbate by finite differences in our DFT code, 2 runs (71 atoms): 221 to 288 s each on 16 vCPUs (AMD EPYC)."]}